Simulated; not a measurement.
{"formula": "AlPO4", "space_group": "C222_1", "property": "band gap", "method": {"name": "HSE06, without phonons or spin–orbit coupling, but for the values that name the coupling", "program": "dft"}, "caution": "The crystal's structure or ground state is in some doubt; see the notes after the results.", "values": {"band_gap_eV": 7.46, "gap_type": "direct", "valence_top_at": "Γ", "conduction_bottom_at": "Γ", "least_direct_gap_eV": 7.46, "band_gap_with_spin_orbit_eV": 7.46}, "measured": ["Measured on AlPO4 (phase not stated): optical gap 8.1 eV."], "structure": {"cell": {"a": 7.096, "b": 7.111, "c": 6.996}, "sites": [["Al", "4a", 0.1974, 0, 0], ["P", "4b", 0, 0.3043, 0.25], ["O", "8c", 0.0541, 0.1828, 0.0784], ["O", "8c", 0.1662, 0.4286, 0.3067]], "relaxed_in": "r²SCAN", "starting_structure": "a calculated one from the Materials Project"}, "ground_state": {"method": "r²SCAN", "program": "dft", "energy_above_hull_meV_per_atom": 8, "band_gap_eV": 6.31, "magnetic_order": "none"}, "notes_on_the_results": {"notes": ["Spin–orbit coupling doesn't change the gap in r²SCAN on this structure, and so is taken not to change HSE06's.", "The remaining notes are on the crystal's structure and ground state.", "The crystal lies 8 meV per atom above another structure of this formula, a measured one (COD 9010367) in space group P3_121."], "on_the_method": {"known_error": "In our tests on 19 crystals other than halides to which it gave over 6 eV, HSE06 missed the measured gap, mostly an edge of absorption, by 0.65 eV on average, and was usually too narrow."}}, "run_times": {"this_property": ["HSE06 single point (12 atoms, 32 k-points): 10 s on 16 vCPUs (AMD EPYC).", "r²SCAN+SOC single point with band energies (12 atoms, 72 k-points, with a search for the band edges over many further k-points): 24 s on 16 vCPUs (AMD EPYC).", "Together these used 9.1 vCPU-minutes.", "Of these, the runs added for a study of the band edges with spin–orbit coupling (methods run: r²SCAN+SOC) used 6.4 vCPU-minutes.", "A calculation may also rest on runs that weren't added for it."]}}